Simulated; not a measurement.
{"formula": "LiAuAl", "space_group": "P6_3/mmc", "property": "Mössbauer parameters", "of": {"nucleus": "197Au"}, "method": {"name": "r²SCAN", "program": "dft", "known_error": "Those of linear gold(I) were 11 to 38% too small, and those of square-planar gold(III) up to 1.9 mm/s off, most of all where the measured one is near zero."}, "notes": ["Spin–orbit coupling is left out, which can move the gradients at and beside Au. In our tests it moved some heavy elements' by next to nothing, and Bi's in Bi₂Se₃ by over half.", "The line was fitted to shifts from −1.47 to +2.45 mm/s, so one outside that range may be further off."], "caution": "The crystal's structure or ground state is in some doubt; see the notes after the results.", "structure": {"cell": {"a": 4.458, "c": 5.469}, "sites": [["Li", "2a", 0, 0, 0], ["Au", "2c", "1/3", "2/3", 0.25], ["Al", "2d", "1/3", "2/3", 0.75]], "relaxed_in": "r²SCAN", "starting_structure": "a calculated one from the Open Quantum Materials Database"}, "values": {"sites": {"Au": {"isomer_shift_mm_per_s": null, "quadrupole_splitting_mm_per_s": 1.71, "Vzz_1e21_V_per_m2": 16.1, "asymmetry": 0, "Vzz_axis": "along c (towards a neighbouring Al)"}}}, "ground_state": {"method": "r²SCAN", "program": "dft", "energy_above_hull_meV_per_atom": 0, "magnetic_order": "none"}, "notes_on_the_results": {"notes": ["The parameters are for atoms at rest. Velocities are for the γ ray of 77.3 keV. The splitting has the sign of eQVzz, for the ground level's tabulated quadrupole moment Q of +547 mb (Stone, IAEA, INDC(NDS)-0833, 2021).", "At Au the isomer shift comes out as +5.75 mm/s.", "By Löwdin's projections in the DFT code, Au's d orbitals hold 9.62 electrons, and dxy + dx²−y² − (dxz + dyz)/2 − dz² is 0.00, with z along the axis of Vzz. These counts move charge from anions to cations, so they compare only between sites with like neighbours, and to about 0.03 electron. A positive imbalance makes Vzz more positive, but uneven p orbitals, which aren't counted, often outweigh it.", "The isomer shift is against a source in Pt, from the density at the nucleus by a straight line that is fitted to the measured shifts of 12 sites. It misses those by nearly a fifth of their range, so the shift isn't given as a value.", "The remaining notes are on the crystal's structure and ground state.", "Learned potentials relaxed some other structures of this formula and put them higher, and DFT didn't calculate them, so one may still be lower."]}, "run_times": {"this_property": ["r²SCAN single point with electric field gradients (6 atoms, 4,860 k-points): 30 s on 4 vCPUs (Intel Xeon).", "r²SCAN single point with electric field gradients on a coarser k-mesh as a check (6 atoms, 2,352 k-points): 16 s on 4 vCPUs (Intel Xeon).", "r²SCAN single point (6 atoms, 1,089 k-points): 11 s on 4 vCPUs (Intel Xeon).", "Together these used 3.8 vCPU-minutes."]}}